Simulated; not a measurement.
{"material": "amorphous Sc₀.₆La₀.₄O₁.₅ on monolayer MoS₂", "family": "amorphous insulators on monolayer channels", "design": {"channel": "MoS2", "host": "Sc", "guest": "La", "share": 0.4, "nitrogen": 0}, "what": "one cell of amorphous Sc₀.₆La₀.₄O₁.₅", "formula": "La16Sc24O60", "method": "Quenched from the melt with the learned potential PET-MAD, which also gave the vibrations, and relaxed with its cell in r²SCAN (our DFT code). The gap with vibrations is from one snapshot, so its difference from the gap at rest is noisy. A gap is at Γ. It passes over one filled level for every 20 anions, and up to as many empty ones that are spread over fewer than ten atoms. The optical permittivity is from r²SCAN in VASP.", "check_against_measurements": {"summary": "This method failed its check, against 20 barriers for holes by photoemission on MoS₂ and WS₂ of one or more layers. A change of insulator was 1.31 eV off (root mean square), where 0.5 was allowed and predicting no change gives 1.28. The values were 1.0 eV off, and the worst, one each of TiO₂ and ZnO, 2.5 eV. Three changes of channel on silica were 0.95 eV off, against 0.57. Six conduction edges by internal photoemission were from 0.4 eV too low to 1.4 eV too high. These figures are from before hydrogen was tethered to the anions in the melt. The channel's gap, which the barrier for electrons subtracts, is unchecked, as are the density, the permittivity and the bonds.", "properties": {}}, "caveats": ["By our own rule, a cell is partly crystallised if its cations' strongest Bragg peak is over half a perfect crystal's. Glassy ones have 0.15 to 0.4 of it, and some lie between.", "The hybrid's gaps of these glasses can miss those of real films by about 2 eV either way. Silica's is 9.9 eV against a measured 8.9 (Afanas'ev and Stesmans, 2000)."], "quench_ps": 13.8, "partly_crystallised": false, "density_g_cm3": 4.971, "optical_permittivity_zz": 4.234, "gap_ev": {"r2scan": 4.325, "hse06": 5.456, "dielectric_dependent_pbe0": 6.078, "dielectric_dependent_pbe0_with_vibrations": 5.836}, "cations": {"La": {"anions_around": 7.25, "median_bond_angstrom": 2.509}, "Sc": {"anions_around": 5.75, "median_bond_angstrom": 2.11}}, "largest_force_left_ev_angstrom": 0.028, "structure_from_learned_potential": {"lattice_angstrom": [[11.182, 0.0, 0.0], [0.0, 11.182, 0.0], [0.0, 0.0, 11.182]], "sites_fractional": [["O", 0.4091, 0.9191, 0.1068], ["La", 0.48, 0.8601, 0.9245], ["Sc", 0.1587, 0.1703, 0.5769], ["O", 0.1283, 0.5899, 0.8052], ["La", 0.5475, 0.1811, 0.4631], ["O", 0.9961, 0.589, 0.4168], ["Sc", 0.2421, 0.8392, 0.1405], ["La", 0.3341, 0.4253, 0.5358], ["O", 0.5207, 0.065, 0.6371], ["Sc", 0.8304, 0.6473, 0.5336], ["Sc", 0.7482, 0.8903, 0.2933], ["O", 0.0691, 0.5328, 0.1881], ["O", 0.7685, 0.5647, 0.8862], ["O", 0.4941, 0.815, 0.7024], ["O", 0.0917, 0.8199, 0.4732], ["Sc", 0.3009, 0.6348, 0.8442], ["O", 0.8058, 0.8079, 0.4515], ["O", 0.7151, 0.3114, 0.3984], ["Sc", 0.387, 0.7089, 0.5845], ["O", 0.0625, 0.1391, 0.8407], ["O", 0.2372, 0.4328, 0.349], ["La", 0.5999, 0.5735, 0.7513], ["O", 0.8924, 0.225, 0.0789], ["O", 0.2428, 0.6215, 0.5082], ["O", 0.9181, 0.9704, 0.253], ["O", 0.3171, 0.2165, 0.4833], ["O", 0.3451, 0.2758, 0.8784], ["O", 0.7302, 0.0323, 0.4252], ["O", 0.2569, 0.7764, 0.7054], ["Sc", 0.8988, 0.1626, 0.7542], ["Sc", 0.7282, 0.0342, 0.9757], ["Sc", 0.3763, 0.957, 0.6638], ["O", 0.7444, 0.1774, 0.8565], ["O", 0.0037, 0.2968, 0.3006], ["O", 0.9658, 0.5876, 0.643], ["O", 0.5136, 0.4452, 0.3502], ["Sc", 0.0174, 0.1168, 0.013], ["O", 0.5276, 0.6255, 0.5045], ["La", 0.1466, 0.3632, 0.8482], ["Sc", 0.6751, 0.4276, 0.2488], ["O", 0.5752, 0.5573, 0.1566], ["O", 0.9993, 0.8317, 0.7002], ["O", 0.0884, 0.7506, 0.1679], ["Sc", 0.8488, 0.845, 0.807], ["La", 0.8383, 0.1679, 0.2819], ["O", 0.3894, 0.881, 0.486], ["Sc", 0.2146, 0.9379, 0.4438], ["Sc", 0.4387, 0.9062, 0.2916], ["La", 0.1389, 0.9029, 0.8329], ["O", 0.4927, 0.6499, 0.9229], ["Sc", 0.9023, 0.6026, 0.2674], ["Sc", 0.1059, 0.6195, 0.0258], ["O", 0.1348, 0.2505, 0.0701], ["La", 0.9436, 0.963, 0.516], ["O", 0.5001, 0.0702, 0.3035], ["O", 0.2596, 0.5118, 0.9807], ["Sc", 0.6329, 0.4579, 0.4903], ["Sc", 0.5505, 0.1397, 0.1461], ["O", 0.8147, 0.9905, 0.6998], ["O", 0.7548, 0.4979, 0.6108], ["O", 0.3357, 0.702, 0.2669], ["O", 0.1526, 0.3476, 0.6302], ["Sc", 0.5004, 0.6319, 0.3124], ["La", 0.531, 0.2203, 0.7915], ["O", 0.1292, 0.9749, 0.0525], ["O", 0.5353, 0.349, 0.6042], ["La", 0.7793, 0.3618, 0.9556], ["O", 0.9582, 0.7294, 0.9393], ["Sc", 0.9417, 0.5761, 0.8228], ["La", 0.3052, 0.116, 0.0042], ["Sc", 0.1076, 0.6985, 0.6117], ["La", 0.2153, 0.2306, 0.293], ["La", 0.9518, 0.3914, 0.5528], ["La", 0.4378, 0.429, 0.0414], ["O", 0.8288, 0.4746, 0.1535], ["O", 0.9194, 0.3483, 0.7678], ["O", 0.5802, 0.398, 0.8873], ["O", 0.6936, 0.8615, 0.9237], ["La", 0.6527, 0.8928, 0.5855], ["O", 0.7031, 0.0293, 0.1534], ["O", 0.5854, 0.7976, 0.2881], ["Sc", 0.1753, 0.5982, 0.3336], ["O", 0.9642, 0.1759, 0.5885], ["O", 0.7527, 0.56, 0.3728], ["O", 0.3911, 0.2381, 0.1429], ["O", 0.6459, 0.2903, 0.1375], ["La", 0.7013, 0.6746, 0.0438], ["O", 0.2074, 0.0087, 0.628], ["O", 0.242, 0.7615, 0.9685], ["O", 0.2617, 0.9589, 0.2769], ["O", 0.8308, 0.7553, 0.1844], ["Sc", 0.0038, 0.3742, 0.137], ["O", 0.0002, 0.4683, 0.9673], ["O", 0.389, 0.5613, 0.7047], ["Sc", 0.9634, 0.8647, 0.1123], ["O", 0.3395, 0.9907, 0.8371], ["O", 0.5418, 0.087, 0.9695], ["O", 0.111, 0.0886, 0.4244], ["O", 0.9038, 0.976, 0.9596], ["O", 0.7545, 0.7385, 0.689]]}, "structure_after_r2scan": {"lattice_angstrom": [[11.402, -0.103, 0.263], [-0.103, 11.053, 0.274], [0.263, 0.274, 11.31]], "sites_fractional": [["O", 0.4131, 0.9472, 0.1132], ["La", 0.4789, 0.8641, 0.9309], ["Sc", 0.1662, 0.1734, 0.5842], ["O", 0.1426, 0.5953, 0.8052], ["La", 0.5177, 0.1965, 0.4543], ["O", 0.9672, 0.5754, 0.4183], ["Sc", 0.2649, 0.8314, 0.1533], ["La", 0.3338, 0.4372, 0.5294], ["O", 0.5228, 0.0676, 0.6271], ["Sc", 0.8527, 0.665, 0.5479], ["Sc", 0.7585, 0.8879, 0.2769], ["O", 0.0499, 0.5172, 0.1979], ["O", 0.7887, 0.5921, 0.8823], ["O", 0.4956, 0.8108, 0.6983], ["O", 0.0699, 0.8313, 0.5093], ["Sc", 0.31, 0.6395, 0.8478], ["O", 0.817, 0.8091, 0.4378], ["O", 0.694, 0.3144, 0.3887], ["Sc", 0.3868, 0.7112, 0.5841], ["O", 0.086, 0.1355, 0.8595], ["O", 0.2038, 0.4332, 0.3664], ["La", 0.598, 0.5858, 0.7433], ["O", 0.8819, 0.221, 0.0553], ["O", 0.2337, 0.6377, 0.5058], ["O", 0.9211, 0.9857, 0.1961], ["O", 0.3134, 0.2293, 0.4785], ["O", 0.3556, 0.2833, 0.8784], ["O", 0.7481, 0.0288, 0.4006], ["O", 0.2622, 0.7833, 0.709], ["Sc", 0.9147, 0.1449, 0.7736], ["Sc", 0.7274, 0.0393, 0.9699], ["Sc", 0.3808, 0.9556, 0.6694], ["O", 0.7465, 0.1803, 0.8411], ["O", 0.9819, 0.2692, 0.2887], ["O", 0.9747, 0.5867, 0.6564], ["O", 0.4964, 0.4419, 0.3585], ["Sc", 0.0062, 0.0975, 0.0343], ["O", 0.5234, 0.6263, 0.5034], ["La", 0.1475, 0.3632, 0.8511], ["Sc", 0.6461, 0.4188, 0.238], ["O", 0.5664, 0.5564, 0.1458], ["O", 0.9897, 0.7941, 0.754], ["O", 0.1181, 0.731, 0.2036], ["Sc", 0.8286, 0.8591, 0.7877], ["La", 0.7969, 0.1794, 0.2545], ["O", 0.3895, 0.8841, 0.491], ["Sc", 0.2116, 0.9326, 0.4615], ["Sc", 0.4384, 0.9012, 0.3047], ["La", 0.1365, 0.9013, 0.8481], ["O", 0.4933, 0.6468, 0.9146], ["Sc", 0.8735, 0.578, 0.269], ["Sc", 0.1225, 0.6058, 0.0483], ["O", 0.1218, 0.24, 0.0772], ["La", 0.9352, 0.9974, 0.4896], ["O", 0.5077, 0.0672, 0.3086], ["O", 0.2623, 0.5069, 0.9847], ["Sc", 0.6348, 0.4621, 0.4848], ["Sc", 0.529, 0.1182, 0.1372], ["O", 0.8186, 0.9923, 0.6711], ["O", 0.7625, 0.5072, 0.5898], ["O", 0.3763, 0.7242, 0.2567], ["O", 0.1615, 0.3503, 0.6401], ["Sc", 0.52, 0.6357, 0.3123], ["La", 0.5403, 0.2203, 0.7823], ["O", 0.1289, 0.9573, 0.0568], ["O", 0.5317, 0.3548, 0.6033], ["La", 0.7871, 0.3681, 0.9348], ["O", 0.0047, 0.7299, 0.9845], ["Sc", 0.9676, 0.6157, 0.8425], ["La", 0.2911, 0.1199, 0.9981], ["Sc", 0.1176, 0.7009, 0.6341], ["La", 0.1987, 0.2398, 0.2907], ["La", 0.9573, 0.3925, 0.5783], ["La", 0.442, 0.4221, 0.0242], ["O", 0.8158, 0.4527, 0.1531], ["O", 0.9336, 0.3333, 0.7798], ["O", 0.594, 0.4034, 0.8737], ["O", 0.6932, 0.8623, 0.9222], ["La", 0.6451, 0.8895, 0.5523], ["O", 0.6914, 0.0194, 0.1444], ["O", 0.5964, 0.8102, 0.3095], ["Sc", 0.1356, 0.5931, 0.3467], ["O", 0.9822, 0.1738, 0.6047], ["O", 0.7092, 0.565, 0.3382], ["O", 0.3778, 0.2302, 0.1392], ["O", 0.6272, 0.2778, 0.1335], ["La", 0.7062, 0.6751, 0.0412], ["O", 0.2179, 0.0123, 0.6354], ["O", 0.2649, 0.7623, 0.9794], ["O", 0.2598, 0.9404, 0.2931], ["O", 0.8393, 0.7429, 0.1849], ["Sc", 0.989, 0.3633, 0.131], ["O", 0.0065, 0.4738, 0.9711], ["O", 0.3872, 0.5643, 0.7055], ["Sc", 0.9946, 0.8358, 0.1297], ["O", 0.3471, 0.991, 0.8397], ["O", 0.5498, 0.0833, 0.9569], ["O", 0.1233, 0.0893, 0.4323], ["O", 0.9008, 0.9953, 0.9113], ["O", 0.7451, 0.7481, 0.6728]]}, "run_times": ["r²SCAN and HSE06 on the channel in our DFT code, 2 runs (3 to 12 atoms): 8 to 30 s each on 16 vCPUs (AMD EPYC, Intel Xeon).", "melt, quench and vibrations of the glass with PET-MAD, 6 runs (100 atoms): 1,692 to 2,012 s each on 4 vCPUs (AMD EPYC).", "r²SCAN relaxation of the glass in our DFT code, 6 runs (100 atoms): 200 to 399 s each on 16 vCPUs (AMD EPYC, Intel Xeon).", "levels of the glass in our DFT code, once with HSE06 and twice with dielectric-dependent PBE0, 6 runs (100 atoms): 235 to 506 s each on 16 vCPUs (AMD EPYC, Intel Xeon).", "melt and quench of the film with PET-MAD, 16 runs (122 atoms): 839 to 2,504 s each on 4 vCPUs (AMD EPYC, Intel Xeon).", "relaxation of the sheet on the film with PET-MAD and D3, 16 runs (158 atoms): 248 to 758 s each on 4 vCPUs (AMD EPYC, Intel Xeon).", "r²SCAN+rVV10 relaxation of the stack in our DFT code, 15 runs (158 atoms): 78 to 184 s each on 16 vCPUs (AMD EPYC, Intel Xeon).", "r²SCAN+rVV10 relaxation of the stack in our DFT code, with no result as it stopped with an error, 2 runs: 358 to 585 s each on 16 vCPUs (AMD EPYC)."]}